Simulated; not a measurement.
{"formula": "LaGaAl", "space_group": "P-6m2", "property": "electric field gradients and quadrupole couplings", "method": {"name": "r²SCAN", "program": "dft", "known_error": "In our tests on 74 crystals, 83 quadrupole couplings of various elements lay typically 10% from the measured ones, and within 25% four times in five, though small ones can be far off."}, "notes": ["The gradients are for atoms at rest. Vzz is the tensor's principal value of largest size. A coupling is the size of eQVzz/h, for the isotope's tabulated quadrupole moment Q (Stone, IAEA, INDC(NDS)-0833, 2021)."], "caution": "Some of these results are doubtful; see the notes after them.", "structure": {"cell": {"a": 4.358, "c": 4.505}, "sites": [["La", "1a", 0, 0, 0], ["Ga", "1d", "1/3", "2/3", 0.5], ["Al", "1f", "2/3", "1/3", 0.5]], "relaxed_in": "r²SCAN", "starting_structure": "a calculated one from the Alexandria database"}, "values": {"sites": {"La": {"Vzz_1e21_V_per_m2": 3.11, "asymmetry": 0.0, "isotope": "139La", "quadrupole_coupling_size_MHz": 15.5, "highest_NQR_line_MHz": 3.32}, "Ga": {"Vzz_1e21_V_per_m2": 1.52, "asymmetry": 0.0, "isotope": "69Ga", "quadrupole_coupling_size_MHz": 6.3, "highest_NQR_line_MHz": 3.15}, "Al": {"Vzz_1e21_V_per_m2": 0.32, "asymmetry": 0.0, "Vzz_axis": "along c", "isotope": "27Al", "quadrupole_coupling_size_MHz": 1.13, "highest_NQR_line_MHz": 0.339}}}, "ground_state": {"method": "r²SCAN", "program": "dft", "energy_above_hull_meV_per_atom": 0, "magnetic_order": "none"}, "notes_on_the_results": {"notes": ["By Löwdin's projections, Al's p orbital along the axis of Vzz holds 0.82 electrons, and the two across it 0.72 each on average. These counts move charge from anions to cations, so they compare only between sites with like neighbours, and to about 0.03 electron. In our tests an imbalance of under 0.2 electron followed the gradient poorly.", "At La and Ga, a coarser mesh of k-points may change the gradient by up to a quarter, or by 0.04 × 10²¹ V/m² where it is small."]}, "run_times": {"this_property": ["r²SCAN single point with electric field gradients (3 atoms, 16,900 k-points): 15 s on 16 vCPUs (AMD EPYC).", "r²SCAN single point with electric field gradients (3 atoms, 6,498 k-points): 22 s on 4 vCPUs (AMD EPYC).", "r²SCAN single point (3 atoms, 15×15×15 k-mesh): 18 s on 4 vCPUs (AMD EPYC).", "Together these used 6.7 vCPU-minutes."]}}